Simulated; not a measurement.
{"formula": "BaBPO5", "space_group": "P3_121", "property": "band gap", "method": {"name": "HSE06, without phonons or spin–orbit coupling, but for the values that name the coupling", "program": "dft"}, "values": {"band_gap_eV": 7.53, "gap_type": "direct", "valence_top_at": "Γ", "conduction_bottom_at": "Γ", "least_direct_gap_eV": 7.53, "band_gap_with_spin_orbit_eV": 7.53}, "structure": {"cell": {"a": 7.136, "c": 6.996}, "sites": [["Ba", "3a", 0.3939, 0, "1/3"], ["B", "3a", 0.9068, 0, "1/3"], ["P", "3b", 0.389, 0, "5/6"], ["O", "3b", 0.9596, 0, "5/6"], ["O", "6c", 0.1391, 0.3216, 0.0368], ["O", "6c", 0.1432, 0.5702, 0.2994]], "relaxed_in": "r²SCAN", "starting_structure": "a calculated one from the Materials Project"}, "ground_state": {"method": "r²SCAN", "program": "dft", "energy_above_hull_meV_per_atom": 0, "band_gap_eV": 6.4, "magnetic_order": "none"}, "notes_on_the_results": {"notes": ["Spin–orbit coupling doesn't change the gap in r²SCAN on this structure, and so is taken not to change HSE06's."], "on_the_method": {"known_error": "In our tests on 19 crystals other than halides to which it gave over 6 eV, HSE06 missed the measured gap, mostly an edge of absorption, by 0.65 eV on average, and was usually too narrow."}}, "run_times": {"this_property": ["HSE06 single point (24 atoms, 18 k-points): 13 s on 16 vCPUs (AMD EPYC).", "r²SCAN+SOC single point with band energies (24 atoms, 48 k-points, with a search for the band edges over many further k-points): 78 s on 16 vCPUs (Intel Xeon).", "Together these used 24 vCPU-minutes.", "Of these, the runs added for a study of the band edges with spin–orbit coupling (methods run: r²SCAN+SOC) used 21 vCPU-minutes.", "A calculation may also rest on runs that weren't added for it."]}}